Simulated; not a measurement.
{"material": "GaN with Gd on 8.33% of the cation sites, as a (0001) film at +3% biaxial strain", "series": ["GaN with 4 X on cation sites, in a cell of 48 formula units, as a film at +3% strain: the element X changes", "GaN with 4 Gd on cation sites, in a cell of 48 formula units, as a film: the strain changes", "GaN with n Gd on cation sites, in a cell of 48 formula units, as a film at +3% strain: the number n changes"], "method": "Plane-wave PAW DFT in our DFT code, with static nuclei, in a neutral periodic cell of 48 formula units, Ga44Gd4N48. Structures were searched with the learned potential PET-MAD, which also proposed the steps, and relaxed on r²SCAN+rVV10's forces at the k-point (¼, ¼, ¼). Values in r²SCAN, PBEsol and LDA are each relaxed again in that functional, on its own lattice, and HSE06's are single points on the r²SCAN+rVV10 structures. Energies, gaps and charges are taken on four k-points that include Γ, after a search for lower electronic states, which also tries spin in the main method, and in the others if the gap is narrow. A gap is between the last filled and the first empty level there, a defect's included. The smooth cutoff is centred at 570 eV, or 510 eV in HSE06. The film is a bulk cell with no surfaces, whose plane is held at this strain from the same composition's stress-free wurtzite phase (positive is tensile). Its height is free. The cations are in one fixed quasi-random arrangement. The 4f shell of Gd is held in the core. Coordinations are Hoppe's effective ones, with their weighted bond lengths. The dopants' and vacancies' sites aren't searched again in the reversed state, so it can differ in energy. Uniform reversal is a climbing elastic band on which the columns of atoms along c are held in step. The atoms are otherwise free. A barrier is its top over the starting state. That top wasn't tested for a second unstable direction, so a lower way may lie beside it. The polarisation is half the charge that a reversal moves along c, by Berry phases. Those phases, and the images' and the reversed state's energies, are at (¼, ¼, ¼). The steepest slope is the field along c at which the band's own path would run downhill throughout. Nothing is relaxed in a field, so it only estimates the intrinsic coercive field. Real films switch by nuclei and moving walls, at lower fields. The free path holds no atoms, and its barrier depends on the cell's size. It was searched with PET-MAD, on which its way between the saddles rests. The other methods have only the saddle that is highest in the main one.", "known_errors": ["The checks against measurements give mean differences, for r²SCAN+rVV10 unless another method is named. Our marks were set beforehand. A value's is in brackets, and changes between compositions or stresses have to be within 50% of their size, with 80% going the right way.", "The polarisation, against the remanent one of AlScN, AlBN, AlYN, AlGdN, GaScN and ZnMgO films: 7% off on 15 values (mark 10%); the changes are 37% off; 6 of 6 go the right way. This met our marks.", "The steepest slope of a uniform reversal's energy against its polarisation, in stress-free cells, against alloy films' coercive fields: 4.0 times as large on 9 values (mark 50%). This missed our marks. In clamped AlScN it's 6 times. Films switch by nuclei and moving walls.", "That slope's relative changes, against those of coercive fields: the changes are 39% off; 12 of 14 go the right way. This met our marks.", "Barriers have no measured values. Other dopants weren't checked, nor the effects of vacancies.", "VASP's r²SCAN+rVV10 differs by 1% on 6 barriers (of 228 meV per formula unit on average).", "In undoped crystals, on 24 barriers (of 409 meV per formula unit on average), the differences from the RPA are 3% for r²SCAN+rVV10, 4% for r²SCAN, 8% for PBEsol, 4% for LDA and 2% for HSE06.", "The free path is searched twice, the second time harder, and the lower sound one is kept. ", "Our DFT code warns that the Berry phases' mesh is coarse, but 2×2×4 k-points changed 7 polarisations by 0.2% at most.", "Another quasi-random arrangement of the dopants changed 12 uniform barriers by 4% on average, and 19 meV per formula unit at most."], "starting_state": {"r²SCAN+rVV10": {"a_A": 3.332, "c_A": 5.122, "c_over_a": 1.537, "mean_u": 0.3878, "least_and_most_buckling_of_a_column_A": [0.41, 0.62], "volume_per_cation_site_A3": 24.62, "by_element": {"Ga": {"coordination": 4.0, "bond_A": 1.98, "bader_charge_e": 1.64}, "Gd": {"coordination": 4.1, "bond_A": 2.269, "bader_charge_e": 1.93}, "N": {"coordination": 3.8, "bond_A": 1.989, "bader_charge_e": -1.66}}, "mean_stress_in_the_plane_GPa": 10.4}, "gap_eV": {"r²SCAN+rVV10": 1.89, "HSE06": 2.73}}, "uniform_reversal": {"by the layered hexagonal structure": {"motion": "Each buckled layer flattens, and buckles the other way.", "barrier_meV_per_formula_unit": {"r²SCAN+rVV10": 380.5, "r²SCAN": 383.8, "PBEsol": 358.2, "LDA": 373.4, "HSE06": 389.9}, "polarisation_uC_per_cm2": {"r²SCAN+rVV10": 115.5, "r²SCAN": 115.3, "PBEsol": 115.2, "LDA": 117.3}, "steepest_slope_as_a_field_there_and_back_MV_per_cm": {"r²SCAN+rVV10": [31.3, 31.3], "r²SCAN": [31.6, 31.6], "PBEsol": [29.4, 29.4], "LDA": [31.0, 31.0]}, "reversed_state's_energy_meV_per_formula_unit": {"r²SCAN+rVV10": 0.5, "r²SCAN": 0.6, "PBEsol": 0.4, "LDA": 0.4}, "r²SCAN+rVV10": {"anions'_mean_travel_against_the_cations_A": 1.149, "effective_charge_of_an_anion_over_that_travel_e": -3.09, "images": {"charge_switched_uC_per_cm2": [0.0, 7.4, 21.2, 40.9, 63.7, 88.8, 115.5, 141.9, 167.1, 190.0, 209.7, 223.5, 230.9], "energy_meV_per_formula_unit": [0.0, 17.7, 72.2, 163.3, 267.0, 349.6, 381.0, 350.0, 267.8, 163.6, 72.6, 18.3, 0.5], "largest_force_left_eV_per_A": 0.06}}, "top": {"r²SCAN+rVV10": {"a_A": 3.332, "c_A": 4.817, "c_over_a": 1.446, "mean_u": 0.5, "least_and_most_buckling_of_a_column_A": [-0.01, 0.01], "volume_per_cation_site_A3": 23.16, "by_element": {"Ga": {"coordination": 3.4, "bond_A": 1.923, "bader_charge_e": 1.69}, "Gd": {"coordination": 4.4, "bond_A": 2.239, "bader_charge_e": 1.9}, "N": {"coordination": 3.2, "bond_A": 1.93, "bader_charge_e": -1.7}}, "mean_stress_in_the_plane_GPa": -3.8}, "gap_eV": {"r²SCAN+rVV10": 1.8, "HSE06": 2.6}}}}, "lowest_free_path_found": {"search": "PET-MAD relaxed 10 paths, towards 1 reversed state. The one that was kept, by its r²SCAN+rVV10 top, began as the route by the layered hexagonal structure, taken by single columns. It has 21 high summits in PET-MAD, of which r²SCAN+rVV10 refined 1.", "barrier_meV_per_formula_unit": {"r²SCAN+rVV10": 86.5, "r²SCAN": 82.2, "PBEsol": 81.2, "LDA": 86.4, "HSE06": 80.8}, "r²SCAN+rVV10": {"barrier_eV_per_cell": 4.15, "barrier_over_the_lowest_uniform_one": 0.23, "columns_at_the_top": {"under a fifth of the way": 16, "on their way": 1, "over four fifths of the way": 7}}, "top": {"r²SCAN+rVV10": {"a_A": 3.332, "c_A": 5.172, "c_over_a": 1.552, "mean_u": 0.46, "least_and_most_buckling_of_a_column_A": [-0.64, 0.64], "volume_per_cation_site_A3": 24.86, "by_element": {"Ga": {"coordination": 3.9, "bond_A": 1.972, "bader_charge_e": 1.65}, "Gd": {"coordination": 4.2, "bond_A": 2.28, "bader_charge_e": 1.94}, "N": {"coordination": 3.8, "bond_A": 1.98, "bader_charge_e": -1.67}}, "mean_stress_in_the_plane_GPa": 8.5}, "gap_eV": {"r²SCAN+rVV10": 1.73, "HSE06": 2.56}}}, "changes": {"from": "GaN with Gd on 8.33% of the cation sites, as a (0001) film at 0% biaxial strain", "the barrier to uniform reversal by the layered hexagonal structure, in meV per formula unit": {"r²SCAN+rVV10": -132.9, "r²SCAN": -120.0, "PBEsol": -127.6, "LDA": -137.9, "HSE06": -121.6, "methods_agree_on_the_sign": "yes"}, "the barrier on the lowest free path found, in meV per formula unit": {"r²SCAN+rVV10": -13.6, "r²SCAN": -12.0, "PBEsol": -12.9, "LDA": -14.4, "HSE06": -10.8, "methods_agree_on_the_sign": "yes"}, "the polarisation that reverses by the layered hexagonal structure, in μC/cm²": {"r²SCAN+rVV10": -11.7, "r²SCAN": -11.3, "PBEsol": -11.7, "LDA": -12.2, "methods_agree_on_the_sign": "yes"}}, "r²SCAN+rVV10_structure_at_the_top_by_the_layered_hexagonal_structure": {"cell_A": [[9.996, 0.0, 0.0], [0.0, 11.542, 0.0], [0.0, 0.0, 9.634]], "fractional_positions": {"Ga": "0.0004 0.0020 0.9723; 0.1655 0.2512 0.9715; 0.0026 0.1675 0.2175; 0.1622 0.4175 0.2131; 0.9919 0.0017 0.4714; 0.1588 0.2518 0.4714; 0.9997 0.1679 0.7267; 0.1608 0.4170 0.7268; 0.9991 0.5000 0.9720; 0.1639 0.7505 0.9692; 0.0036 0.6665 0.2176; 0.1625 0.9154 0.2142; 0.9897 0.4990 0.4709; 0.1564 0.7517 0.4739; 0.9993 0.6645 0.7269; 0.1603 0.9163 0.7286; 0.3312 0.9994 0.9714; 0.5008 0.2443 0.9773; 0.3291 0.1689 0.2140; 0.5003 0.4088 0.2171; 0.5068 0.2469 0.4674; 0.3295 0.1623 0.7306; 0.3314 0.5016 0.9730; 0.4991 0.7521 0.9640; 0.3282 0.6728 0.2114; 0.4978 0.9228 0.2135; 0.5052 0.7533 0.4815; 0.3278 0.6739 0.7299; 0.5032 0.9175 0.7308; 0.6691 0.9990 0.9725; 0.8340 0.2480 0.9733; 0.6689 0.1641 0.2176; 0.8367 0.4086 0.2154; 0.6755 0.9994 0.4723; 0.8336 0.2483 0.4709; 0.6719 0.1581 0.7266; 0.8396 0.4145 0.7291; 0.6709 0.4985 0.9732; 0.8367 0.7520 0.9690; 0.8389 0.9220 0.2175; 0.6755 0.4972 0.4729; 0.8374 0.7523 0.4772; 0.6733 0.6713 0.7259; 0.8377 0.9173 0.7275", "Gd": "0.3316 0.9996 0.4722; 0.5042 0.4116 0.7279; 0.3281 0.5052 0.4645; 0.6668 0.6680 0.2221", "N": "0.0020 0.0054 0.2116; 0.1649 0.2514 0.2122; 0.9988 0.1642 0.4791; 0.1414 0.4103 0.4606; 0.0001 0.0025 0.7322; 0.1670 0.2518 0.7306; 0.9994 0.1681 0.9651; 0.1666 0.4177 0.9803; 0.9960 0.5019 0.2112; 0.1640 0.7494 0.2112; 0.9983 0.6614 0.4795; 0.1408 0.9098 0.4647; 0.0002 0.4988 0.7319; 0.1612 0.7533 0.7320; 0.9981 0.6661 0.9649; 0.1658 0.9169 0.9781; 0.3300 0.0030 0.2167; 0.4984 0.2439 0.2137; 0.3313 0.1899 0.4724; 0.5198 0.4090 0.4690; 0.3284 0.9953 0.7272; 0.5025 0.2231 0.7300; 0.3309 0.1656 0.9720; 0.4985 0.4147 0.9754; 0.3348 0.5026 0.2149; 0.4806 0.7633 0.2133; 0.3313 0.6945 0.4758; 0.5237 0.9118 0.4813; 0.3147 0.5099 0.7236; 0.5017 0.7491 0.7320; 0.3324 0.6677 0.9666; 0.4992 0.9193 0.9629; 0.6677 0.9976 0.2110; 0.8372 0.2449 0.2263; 0.6695 0.1624 0.4630; 0.8332 0.4129 0.4719; 0.6725 0.9959 0.7340; 0.8313 0.2488 0.7180; 0.6699 0.1658 0.9812; 0.8358 0.4122 0.9725; 0.6685 0.4788 0.2106; 0.8548 0.7617 0.2298; 0.6685 0.6636 0.4783; 0.8342 0.9172 0.4729; 0.6892 0.5101 0.7345; 0.8377 0.7537 0.7164; 0.6693 0.6690 0.9691; 0.8357 0.9160 0.9722"}}, "run_times": ["one route's r²SCAN+rVV10 relaxations and elastic bands in our DFT code, with starts and steps from PET-MAD (96 atoms): 842 s on 8 vCPUs (AMD EPYC).", "a search for paths with PET-MAD, and its r²SCAN+rVV10 saddles in our DFT code, 2 runs (96 atoms): 4,914 to 7,736 s each on 16 vCPUs (Intel Xeon).", "r²SCAN+rVV10 single points in our DFT code, with a search for lower electronic states and Bader charges (96 atoms): 477 s on 8 vCPUs (AMD EPYC).", "the phases, bands and saddle relaxed again in r²SCAN, in our DFT code, with steps from PET-MAD (96 atoms): 520 s on 8 vCPUs (AMD EPYC).", "r²SCAN single points in our DFT code, with a search for lower electronic states (96 atoms): 240 s on 8 vCPUs (AMD EPYC).", "the phases, bands and saddle relaxed again in PBEsol, in our DFT code, with steps from PET-MAD (96 atoms): 465 s on 8 vCPUs (AMD EPYC).", "PBEsol single points in our DFT code, with a search for lower electronic states (96 atoms): 258 s on 8 vCPUs (AMD EPYC).", "the phases, bands and saddle relaxed again in LDA, in our DFT code, with steps from PET-MAD (96 atoms): 580 s on 8 vCPUs (Intel Xeon).", "LDA single points in our DFT code, with a search for lower electronic states (96 atoms): 237 s on 8 vCPUs (Intel Xeon).", "HSE06 single points in our DFT code, with a search for lower electronic states (96 atoms): 32 s on one H100.", "r²SCAN+rVV10 single points in our DFT code, with a search for lower electronic states and Berry phases (96 atoms): 639 s on 8 vCPUs (Intel Xeon).", "r²SCAN single points in our DFT code, with a search for lower electronic states and Berry phases (96 atoms): 441 s on 8 vCPUs (AMD EPYC).", "PBEsol single points in our DFT code, with a search for lower electronic states and Berry phases (96 atoms): 580 s on 8 vCPUs (Intel Xeon).", "LDA single points in our DFT code, with a search for lower electronic states and Berry phases (96 atoms): 238 s on 8 vCPUs (AMD EPYC)."]}